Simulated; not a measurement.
{"formula": "Sr2CoSbO6", "space_group": "I4/mmm", "property": "electric field gradients and quadrupole couplings", "method": {"name": "r²SCAN+U (U = 2.3 eV on Co)", "program": "dft", "known_error": "In our tests on 74 crystals, none a known magnet or with a U, 83 quadrupole couplings lay typically 10% from the measured ones, but small ones can be far off, and in four salts with nearly degenerate d orbitals Fe's Mössbauer splittings were mostly 1.6 to 3 times too large."}, "notes": ["The gradients are for atoms at rest. Vzz is the tensor's principal value of largest size. A coupling is the size of eQVzz/h, for the isotope's tabulated quadrupole moment Q (Stone, IAEA, INDC(NDS)-0833, 2021). A site's number counts its element's sites in the structure's order.", "Spin–orbit coupling is left out, which can move the gradients at and beside Sb. In our tests it moved some heavy elements' by next to nothing, and Bi's in Bi₂Se₃ by over half.", "The gradients are those of the magnetic state, whose order, uneven filling of the orbitals or slight distortion can give a site a gradient or an asymmetry that the structure's symmetry forbids. Where it makes a site's atoms differ, the largest is given. An NQR line leaves out the hyperfine field of that order, which would split it.", "The remaining notes are on the crystal's structure and ground state.", "In our tests on oxides, the gap in r²SCAN with a U missed measured ones by 0.5 eV on average, and was about as often too wide as too narrow.", "r²SCAN+U can choose the wrong magnetic order, or give one to a crystal that really has none.", "With a U, an order of the d orbitals can distort a crystal far more than it really does."], "caution": "The crystal's structure or ground state is in some doubt; see the notes after the results.", "values": {"sites": {"Sr": {"Vzz_1e21_V_per_m2": -1.14, "asymmetry": 0.0, "isotope": "87Sr", "quadrupole_coupling_size_MHz": 8.41, "highest_NQR_line_MHz": 1.4}, "Co": {"Vzz_1e21_V_per_m2": 14.2, "asymmetry": 0.0, "isotope": "59Co", "quadrupole_coupling_size_MHz": 144, "highest_NQR_line_MHz": 30.9}, "Sb": {"Vzz_1e21_V_per_m2": 7.33, "asymmetry": 0.0, "Vzz_axis": "along c (towards a neighbouring O)", "isotope": "121Sb", "quadrupole_coupling_size_MHz": 96.2, "highest_NQR_line_MHz": 28.9}, "O1": {"Vzz_1e21_V_per_m2": 9.3, "asymmetry": 0.0, "isotope": "17O", "quadrupole_coupling_size_MHz": 5.76, "highest_NQR_line_MHz": 1.73}, "O2": {"Vzz_1e21_V_per_m2": 10.1, "asymmetry": 0.13, "isotope": "17O", "quadrupole_coupling_size_MHz": 6.27, "highest_NQR_line_MHz": 1.88}}}, "structure": {"cell": {"a": 5.66, "c": 7.743}, "sites": [["Sr", "4d", 0, 0.5, 0.25], ["Co", "2a", 0, 0, 0], ["Sb", "2b", 0, 0, 0.5], ["O", "4e", 0, 0, 0.2435], ["O", "8h", 0.2551, 0.2551, 0]], "relaxed_in": "r²SCAN+U (U = 2.3 eV on Co)", "starting_structure": "a calculated one from the Open Quantum Materials Database"}, "ground_state": {"method": "r²SCAN+U", "program": "dft", "energy_above_hull_meV_per_atom": 12, "magnetic_order": "antiferromagnetic", "kind_of_order_is_decided_in_this_method": false}, "notes_on_the_results": {"notes": ["By Löwdin's projections, Sb's p orbital along the axis of Vzz holds 0.59 electrons, and the two across it 0.60 each on average. These counts move charge from anions to cations, so they compare only between sites with like neighbours, and to about 0.03 electron. In our tests an imbalance of under 0.2 electron followed the gradient poorly.", "The remaining notes are on the crystal's structure and ground state.", "The crystal's relaxation began in space group Fm-3m with 10 atoms in the primitive cell, and didn't keep that symmetry.", "Another structure of this formula, one from the Materials Project in space group C2/m, lies 7 meV per atom below the crystal.", "The electrons with a U may settle in several states, and this is the lowest that a search found in this cell."]}, "run_times": {"this_property": ["r²SCAN+U single point with electric field gradients (20 atoms, 150 k-points, spin-polarised): 16 s on 16 vCPUs (Intel Xeon).", "r²SCAN+U single point (20 atoms, 150 k-points, spin-polarised): 19 s on 16 vCPUs (Intel Xeon).", "Together these used 9.3 vCPU-minutes."]}}